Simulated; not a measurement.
{"formula": "Ti2FePtSb2", "space_group": "I-42d", "property": "point defect", "of": {"defect": "Fe vacancy"}, "method": {"name": "r²SCAN supercell at one k-point, searched from several starting structures in PBEsol, corrected for its size, and set against HSE06's band edges", "program": "VASP 6.6.1, with our DFT code for the band edges and the permittivity, and pydefect 0.10.1 for the correction"}, "notes": ["Charges from +2 to −2 were calculated, in a supercell of 60 atoms whose images lie 11.3 Å apart. There, at one mean-value k-point, away from Γ, VASP relaxed eleven defect structures with PBEsol, and then, with r²SCAN, the best at each charge that the defect held. A relaxation stops, often at its first step in the second functional, once it is predicted to gain under 4 meV more in the first or 8 meV in the second, and that gain is counted. One that runs out of steps may have up to 50 meV left. The size correction (after Kumagai and Oba) uses a static permittivity of 32 to 34 by axis.", "This method has missed carriers that trap themselves on low-spin Co in its oxides, so it may miss one on Fe and Pt here, and a level near a band edge may in truth be deeper."], "caution": "The crystal's structure or ground state is in some doubt; see the notes after the results.", "values": {"host_band_gap_eV": 1.59, "stable_charges": null, "transition_levels": [{"charges": "+2/+1", "above_valence_band_eV": null, "below_conduction_band_eV": null}], "formation_energy_with_fermi_level_at_valence_band_top_eV": {"+2": -0.34, "+1": null}, "formation_energy_with_fermi_level_in_mid_gap_eV": 1.26, "growth_for_these_energies": {"favours_the_defect": "most", "chemical_potentials_from_elements_at_0_K_eV": {"Fe": -0.46}, "in_equilibrium_with": ["solid TiSb from the Materials Project", "solid Ti₃Pt₄Sb₄ from OQMD", "solid Ti₁₀PtSb₅ (structure by analogy)"]}, "opposite_growth": {"chemical_potentials_from_elements_at_0_K_eV": {"Fe": 0.0}, "in_equilibrium_with": ["elemental Fe"], "adds_to_formation_energy_eV": 0.46}}, "structure": {"cell": {"a": 6.056, "c": 11.966}, "sites": [["Ti", "8d", 0.2374, 0.25, 0.125], ["Fe", "4a", 0, 0, 0], ["Pt", "4b", 0, 0, 0.5], ["Sb", "8d", 0.769, 0.25, 0.125]], "relaxed_in": "r²SCAN", "starting_structure": "a calculated one from the Open Quantum Materials Database"}, "ground_state": {"method": "r²SCAN", "program": "our DFT code", "energy_above_hull_meV_per_atom": 0, "magnetic_order": "none"}, "notes_on_the_results": {"notes": ["Aligned by the mean electrostatic potential, HSE06's valence-band top lies 0.26 eV below r²SCAN's, and its conduction-band bottom 0.29 eV above r²SCAN's, whose gap is 1.05 eV with the supercell's settings. These values leave out spin–orbit coupling, which narrows the ground state's gap by 0.05 eV. Unless it is said below, a deep level stays put while those edges move, so its depth changes by that edge's shift.", "The level (+2/+1) isn't settled: at a charge of +1, its electron might trap itself in so polar a crystal, and no distortion that would trap it was calculated. At a charge of 0 the electron has a wide orbital made of the band's own states, so that electron's energy is counted from the conduction-band bottom, and moves with it from r²SCAN to HSE06.", "At a charge of 0, with two unpaired electrons and 59% of the atoms' spin on four Ti and two Fe, its 4 nearest Sb (at first 2.55 Å away) move about 0.05 Å inwards, and its 4 nearest Ti (at first 2.57 Å away) move about 0.05 Å inwards. At a charge of +2, its 4 nearest Sb (at first 2.55 Å away) move about 0.05 Å inwards, and its 4 nearest Ti (at first 2.57 Å away) move about 0.05 Å outwards.", "These further numbers aren't settled. A state at a charge of +1 isn't counted, since a carrier might trap itself more deeply. A state at a charge of −2 isn't counted, since a carrier is too loosely held for this method to be trusted on its energy. If they are counted, then by r²SCAN's own states, at +2, +1, 0, −1 and −2, (+2/0) lies 0.53 eV below the conduction-band bottom, the metastable (+2/+1) lies 0.40 eV below the conduction-band bottom and (0/−2) lies 0.04 eV below the conduction-band bottom. A carrier in a wide orbital is counted from its band edge there, and moves with it from r²SCAN to HSE06. The energy of so spread an electron depends on the cell. At its one k-point, the perfect crystal's lowest empty level lies 0.18 eV above the conduction-band bottom.", "Two or more of the vacancy's holes can bond the anions around it in many ways, and the search began from few of those. In our tests on cations' vacancies a wider one lowered some states by over 1 eV, and changed the stable charges of 25 of 38, mostly by adding a positive one low in the gap. So at the charges that hold that many holes the energy may be too high, and a stable charge or a level may be missing or wrong. Whether a charge more negative than +1 is stable isn't known, since that turns on an energy that this method can't give.", "These numbers aren't settled, and are only for information. The charges that came out stable are +2 and 0. With the Fermi level at the valence-band top, the formation energy came out at 1.21 eV or less at a charge of +1, 1.78 eV at 0 and 3.47 eV at −1. A bound isn't a run's energy, but that of the next charge with a weakly bound carrier added. Counted from the valence-band top, the runs put the level (+2/0) at 1.06 eV.", "With the Fermi level less than 0.17 eV above the valence-band top its energy is below zero, so it would form until it had pushed the Fermi level back.", "Each charge's spin was chosen at a k-point that splits degenerate levels, and in PBEsol unless another came close there, so a higher one may be the true one. HSE06 may make the gap of a non-magnetic compound of Fe far too wide, as it does pyrite's by over 1 eV, so levels may lie nearer one edge or both than is given. The edges' error also passes into the formation energies of charged states, and of those with a shallow or localised carrier.", "The remaining notes are on the crystal's structure and ground state.", "Without spin–orbit coupling, a narrow gap in r²SCAN of a compound of Sb, Te, Hg or Tl can be too wide as well as too narrow."], "on_the_method": {"known_error": "This sort of defect wasn't checked systematically, but donors' levels deeper than 0.1 eV were 0.4 eV from measured ones on average, and anion vacancies' 0.6 eV; formation energies were 0.5 eV off for Schottky and Frenkel pairs, nearly all in halides, and a like calculation of neutral oxygen vacancies was 0.8 eV off."}}, "run_times": {"this_property": ["Our DFT code, r²SCAN single point (12 atoms, 75 k-points): 9 s on 4 vCPUs (AMD EPYC).", "Our DFT code, HSE06 single point with band energies (12 atoms, 75 k-points, bands at 4 k-points): 1.8 min on 16 vCPUs (AMD EPYC).", "Our DFT code, r²SCAN single point with band energies (12 atoms, 5×5×5 k-mesh, bands at 4 k-points): 9 s on 4 vCPUs (AMD EPYC).", "Our DFT code, r²SCAN DFPT Γ-point phonons, permittivity and Born charges with their ground state (12 atoms, 5×5×5 k-mesh, further k-points of its own for the field's response): 55 s on 16 vCPUs (AMD EPYC).", "pydefect, finite-size charge corrections, 12 runs: 2 to 3 s each on 4 vCPUs (AMD EPYC), summing to 27 s.", "Its runs, timed or not, include those on the perfect crystal, and any on an element, but not those behind its hull of competing phases."]}}